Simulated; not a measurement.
{"material": "amorphous SiO₂/largely crystalline HfO₂ with an oxide layer of 75% Li and 25% Th", "family": "dipole layers between amorphous silica and largely crystalline hafnia", "design": {"dopant": "Th", "codopant": "Li", "share": 75}, "added_cations_1e14_per_cm2": {"Li": 5.44, "Th": 1.81}, "method": "Learned potentials made this structure. NEP89 quenched the two films, and PET-MAD relaxed them, and then, with every mass set to 25 u, melted the middle of the stack at 5000 K, held it at 3200 K for 4.5 ps, cooled it to 1400 K in 9 ps and then to 100 K, and relaxed it. r²SCAN at 500 eV (PAW, Γ point, dipole correction) then relaxed it for up to 12 steps, towards 0.12 eV/Å. Atoms tagged 0 stayed where the potentials put them, and those tagged 2 moved as one body. The undoped stacks' and crystalline oxides' values were calculated beforehand in the DFT code, with the same PAW files. A threshold shift is the vacuum step of a blank, which is the same stack with a layer of HfO₂, less this stack's.", "check_against_measurements": "This method missed its check: for six elements, differences between mean shifts were 0.32 V off, where 0.25 was allowed and predicting no change gives 0.44. That supports a large change's direction, and not its size. The other quantities are unchecked. No measured shift was compared for Li. No measured shift was compared for Th.", "limits": "There is no silicon channel, gate metal or fixed charge, and the layer was put at the interface by hand. The potentials have no explicit long-range electrostatics. PET-MAD's energies favour large dipoles more than r²SCAN's do, so it probably exaggerates differences between layers. The slab's free faces can set its gap. The melt's height is fixed by an assumed volume for each oxide, which the added thickness mostly repeats.", "note": "This is one small glass. Its step scatters from glass to glass by 0.6 to 1.2 V, depending on the layer, so only the mean of many is a prediction. A state's shares are as the DFT code divides it among the atoms, and another division would give other shares.", "zero_of_the_shifts": "The blank only adds HfO₂ to HfO₂, which should shift nothing, yet its vacuum step lies 0.26 ± 0.05 V from that of the stack with no layer, for an unknown cause. So the zero of these shifts is unsure by about that much, and those from the blank were mostly more negative than the measured ones.", "threshold_shift_of_all_cells_V": {"mean": -0.895, "standard_error": 0.072, "cells": 128, "mean_from_the_stack_with_no_layer": -0.631}, "r2SCAN": {"vacuum_step_hafnia_less_silica_eV": -1.43, "slab_gap_eV": 3.947, "highest_filled_state_shares": {"O": 0.92, "Si": 0.04, "Hf": 0.0, "Li": 0.04, "Th": 0.0}, "lowest_empty_state_shares": {"O": 0.46, "Si": 0.0, "Hf": 0.54, "Li": 0.0, "Th": 0.0}, "threshold_shift_V": -0.063, "largest_force_left_eV_per_angstrom": 0.103, "dopants": {"Li": {"effective_coordination_number": 3.32, "oxygen_bond_angstrom": 1.995, "share_of_its_oxygens_on_Si": 0.61, "share_of_its_oxygens_on_Hf": 0.56}, "Th": {"effective_coordination_number": 5.37, "oxygen_bond_angstrom": 2.34, "share_of_its_oxygens_on_Si": 0.5, "share_of_its_oxygens_on_Hf": 0.5}}, "Si_O_Si_bridges": 40, "oxygens_on_one_Si": 16, "O_O_bonds": 0}, "HSE06_on_that_structure": {"vacuum_step_hafnia_less_silica_eV": -1.565, "slab_gap_eV": 5.014}, "structure_from_the_learned_potentials": {"cell_angstrom": [10.5, 10.5, 28.0], "elements": "O Si Si O O Si Si O O Si O O Si O O O O O Si O O O O O O O O O Si O O Si O O O Si Si O O O Si O O O Si O O Si O O Si Si Si O Si O O O O Si O O Si Si Si O Si Si O O O O Hf Hf O Hf Hf O O O Hf Hf O O O O O O O O O O Hf O O O Hf Hf Hf O O O O O O Hf O Hf O O O O O O O O O Hf Hf Hf O O O Hf O O O Hf O O Hf Hf Hf O O Hf O O Hf O O Hf O Hf Li O O Li O Li Th Li Li Th O Li O O O", "tags": "100010111110100100110000101010101110111100001000010111000110101000100110121112112212122212122221121221112221121211222221211111121211212222111122111111111111111", "positions_angstrom": [[0.018, 0.343, 9.753], [2.773, 7.508, 6.104], [5.548, 6.995, 6.908], [3.584, 1.217, 7.849], [2.507, 1.438, 10.451], [3.217, 6.475, 8.614], [9.75, 5.645, 10.582], [2.95, 4.051, 12.681], [3.01, 6.954, 10.13], [4.138, 1.471, 15.731], [7.5, 2.531, 9.389], [2.497, 7.604, 7.703], [2.396, 8.51, 10.397], [8.548, 8.969, 5.946], [0.393, 4.509, 6.682], [6.667, 8.58, 11.108], [6.854, 7.806, 7.42], [10.115, 5.268, 9.045], [3.738, 0.74, 9.452], [7.033, 3.452, 12.902], [9.142, 8.653, 8.516], [6.147, 5.694, 6.146], [2.276, 0.732, 5.716], [8.913, 0.657, 7.483], [0.532, 5.741, 11.562], [10.33, 0.14, 5.339], [0.462, 0.428, 12.238], [8.212, 4.478, 7.39], [0.939, 1.156, 10.868], [4.796, 1.503, 5.566], [8.816, 4.469, 11.352], [2.027, 4.667, 6.636], [2.223, 6.11, 14.252], [6.705, 0.636, 12.063], [2.943, 9.724, 9.483], [0.05, 9.358, 8.936], [5.968, 3.257, 9.447], [2.484, 8.569, 11.971], [8.888, 0.321, 14.172], [8.756, 8.387, 12.684], [6.69, 4.342, 6.847], [7.545, 0.778, 5.222], [4.416, 7.71, 5.952], [2.776, 3.269, 6.226], [6.432, 0.975, 17.526], [5.593, 3.934, 7.989], [2.401, 5.958, 5.668], [9.656, 5.201, 7.498], [9.346, 6.672, 6.887], [5.113, 10.489, 10.012], [8.824, 0.057, 5.951], [1.868, 9.996, 15.578], [7.795, 7.561, 11.692], [0.818, 8.334, 9.903], [1.202, 10.078, 6.044], [2.55, 5.073, 8.124], [4.798, 6.534, 8.268], [8.748, 6.918, 10.533], [4.694, 2.394, 9.927], [6.364, 1.635, 5.98], [2.405, 8.781, 16.527], [6.475, 1.238, 7.562], [6.473, 10.166, 10.773], [3.366, 1.736, 6.333], [7.773, 1.135, 8.545], [0.888, 9.844, 7.634], [7.229, 4.654, 11.826], [8.456, 7.984, 7.212], [6.737, 3.186, 5.734], [7.075, 6.209, 12.329], [7.707, 0.044, 9.741], [1.851, 8.677, 5.45], [3.72, 2.128, 19.089], [4.527, 2.131, 22.352], [7.45, 4.972, 16.436], [8.99, 8.781, 14.629], [0.875, 6.69, 18.896], [2.776, 0.982, 22.776], [1.578, 2.128, 18.623], [7.802, 7.163, 17.852], [2.774, 10.048, 21.248], [6.279, 10.046, 21.247], [1.146, 5.727, 17.124], [4.526, 3.384, 20.77], [7.184, 8.178, 15.044], [6.279, 8.674, 22.717], [9.777, 8.673, 22.728], [8.038, 8.636, 20.765], [5.59, 1.927, 18.543], [2.774, 6.235, 22.777], [0.904, 9.132, 14.59], [4.527, 0.659, 20.961], [9.774, 4.793, 21.253], [8.026, 5.911, 20.957], [6.278, 0.982, 22.775], [10.313, 2.981, 16.848], [8.556, 9.028, 18.198], [4.526, 7.381, 22.348], [1.675, 3.646, 17.12], [1.018, 8.635, 20.765], [8.029, 3.386, 20.768], [2.85, 6.973, 18.957], [1.875, 3.553, 15.113], [6.854, 10.154, 18.401], [1.026, 0.662, 20.959], [2.773, 4.794, 21.255], [4.525, 5.908, 20.962], [1.073, 0.295, 18.488], [2.977, 4.17, 19.025], [6.278, 3.423, 22.723], [0.867, 0.488, 16.45], [8.029, 0.662, 20.956], [9.628, 2.737, 14.141], [3.068, 0.438, 15.022], [1.025, 3.384, 20.772], [2.772, 8.674, 22.716], [6.276, 6.233, 22.775], [8.029, 2.129, 22.35], [6.276, 4.795, 21.252], [3.699, 4.522, 14.584], [4.528, 8.634, 20.765], [9.75, 10.389, 19.173], [0.038, 8.19, 18.053], [1.279, 7.162, 15.632], [3.637, 4.851, 16.628], [8.973, 9.856, 16.487], [9.829, 5.286, 19.124], [8.028, 7.381, 22.348], [6.227, 4.429, 10.558], [9.772, 3.421, 22.726], [6.406, 6.66, 15.923], [9.409, 1.508, 15.877], [1.023, 7.382, 22.349], [2.946, 10.471, 19.105], [9.773, 6.23, 22.777], [9.777, 10.043, 21.25], [9.776, 0.978, 22.778], [1.024, 5.91, 20.961], [4.263, 5.708, 18.333], [7.664, 1.763, 16.798], [9.941, 7.034, 15.084], [7.963, 5.278, 18.306], [2.776, 3.424, 22.728], [1.026, 2.128, 22.354], [1.06, 9.304, 12.728], [0.346, 2.653, 11.271], [5.358, 0.577, 16.332], [5.637, 2.066, 12.923], [3.403, 2.184, 17.012], [6.739, 3.977, 14.804], [8.826, 1.546, 12.372], [3.714, 8.592, 18.01], [3.301, 3.157, 10.98], [0.78, 4.124, 13.129], [5.428, 5.526, 14.61], [2.487, 6.714, 12.231], [6.128, 5.031, 19.077], [4.663, 2.607, 14.682], [5.032, 7.19, 17.22]]}, "structure_after_r2SCAN": {"cell_angstrom": [10.5, 10.5, 28.0], "elements": "O Si Si O O Si Si O O Si O O Si O O O O O Si O O O O O O O O O Si O O Si O O O Si Si O O O Si O O O Si O O Si O O Si Si Si O Si O O O O Si O O Si Si Si O Si Si O O O O Hf Hf O Hf Hf O O O Hf Hf O O O O O O O O O O Hf O O O Hf Hf Hf O O O O O O Hf O Hf O O O O O O O O O Hf Hf Hf O O O Hf O O O Hf O O Hf Hf Hf O O Hf O O Hf O O Hf O Hf Li O O Li O Li Th Li Li Th O Li O O O", "tags": "100010111110100100110000101010101110111100001000010111000110101000100110121112112212122212122221121221112221121211222221211111121211212222111122111111111111111", "positions_angstrom": [[-0.032, 0.337, 9.729], [2.773, 7.508, 6.104], [5.548, 6.995, 6.908], [3.584, 1.217, 7.849], [2.453, 1.448, 10.389], [3.217, 6.475, 8.614], [9.66, 5.656, 10.541], [2.724, 4.059, 12.482], [2.985, 6.934, 10.128], [4.009, 1.206, 15.333], [7.481, 2.514, 9.414], [2.497, 7.604, 7.703], [2.366, 8.47, 10.432], [8.548, 8.969, 5.946], [0.393, 4.509, 6.682], [6.505, 8.488, 10.943], [6.854, 7.806, 7.42], [10.115, 5.268, 9.045], [3.68, 0.716, 9.428], [6.922, 3.347, 12.719], [9.142, 8.653, 8.516], [6.147, 5.694, 6.146], [2.276, 0.732, 5.716], [8.913, 0.657, 7.483], [0.386, 5.843, 11.564], [10.33, 0.14, 5.339], [0.449, 0.355, 12.195], [8.212, 4.478, 7.39], [0.902, 1.132, 10.854], [4.796, 1.503, 5.566], [8.771, 4.456, 11.321], [2.027, 4.667, 6.636], [2.028, 5.949, 14.247], [6.548, 0.509, 11.984], [2.902, 9.702, 9.541], [0.05, 9.358, 8.936], [5.943, 3.259, 9.442], [2.39, 8.497, 12.003], [8.71, 0.153, 13.97], [8.676, 8.39, 12.406], [6.69, 4.342, 6.847], [7.545, 0.778, 5.222], [4.416, 7.71, 5.952], [2.776, 3.269, 6.226], [6.254, 0.578, 17.149], [5.593, 3.934, 7.989], [2.401, 5.958, 5.668], [9.656, 5.201, 7.498], [9.346, 6.672, 6.887], [5.102, 10.478, 9.816], [8.824, 0.057, 5.951], [1.664, 9.886, 15.143], [7.662, 7.504, 11.52], [0.782, 8.332, 9.93], [1.202, 10.078, 6.044], [2.55, 5.073, 8.124], [4.798, 6.534, 8.268], [8.564, 6.833, 10.346], [4.69, 2.399, 9.979], [6.364, 1.635, 5.98], [2.083, 8.867, 16.388], [6.475, 1.238, 7.562], [6.379, 10.089, 10.664], [3.366, 1.736, 6.333], [7.773, 1.135, 8.545], [0.888, 9.844, 7.634], [7.173, 4.624, 11.764], [8.456, 7.984, 7.212], [6.737, 3.186, 5.734], [7.047, 6.176, 12.298], [7.695, 0.031, 9.744], [1.851, 8.677, 5.45], [3.498, 1.624, 18.734], [4.377, 1.599, 22.009], [7.278, 4.607, 16.064], [8.824, 8.611, 14.394], [0.729, 6.254, 18.619], [2.626, 0.45, 22.433], [1.417, 1.56, 18.204], [7.717, 6.704, 17.539], [2.624, 9.516, 20.905], [6.129, 9.514, 20.904], [1.0, 5.351, 16.847], [4.377, 2.852, 20.427], [7.062, 7.966, 14.875], [6.129, 8.142, 22.374], [9.627, 8.141, 22.385], [7.888, 8.104, 20.422], [5.376, 1.4, 18.235], [2.625, 5.703, 22.434], [0.712, 8.869, 14.307], [4.377, 0.127, 20.618], [9.624, 4.261, 20.91], [7.876, 5.379, 20.614], [6.128, 0.45, 22.432], [10.057, 2.84, 16.672], [8.392, 8.616, 17.84], [4.376, 6.849, 22.006], [1.501, 3.262, 16.86], [0.869, 8.103, 20.422], [7.879, 2.854, 20.425], [2.688, 6.562, 18.627], [1.702, 3.275, 14.862], [6.698, 9.698, 17.931], [0.876, 0.13, 20.616], [2.623, 4.262, 20.912], [4.375, 5.376, 20.619], [0.977, -0.325, 17.942], [2.787, 3.725, 18.729], [6.128, 2.891, 22.38], [0.677, 0.433, 15.949], [7.879, 0.13, 20.614], [9.422, 2.598, 13.94], [2.936, 0.204, 14.571], [0.876, 2.852, 20.43], [2.622, 8.142, 22.374], [6.126, 5.701, 22.432], [7.879, 1.597, 22.007], [6.126, 4.263, 20.909], [3.512, 4.362, 14.369], [4.378, 8.102, 20.422], [9.694, 9.808, 18.834], [-0.005, 7.726, 17.569], [0.965, 7.014, 15.558], [3.503, 4.476, 16.408], [8.966, 9.573, 16.253], [9.683, 4.868, 18.817], [7.878, 6.849, 22.005], [6.205, 4.498, 10.466], [9.622, 2.889, 22.383], [6.302, 6.372, 15.674], [9.252, 1.361, 15.624], [0.873, 6.85, 22.006], [2.793, 9.985, 18.782], [9.623, 5.698, 22.434], [9.627, 9.511, 20.907], [9.626, 0.446, 22.435], [0.874, 5.378, 20.618], [4.145, 5.301, 18.077], [7.495, 1.449, 16.567], [9.725, 6.794, 14.812], [7.855, 4.774, 17.925], [2.626, 2.892, 22.385], [0.876, 1.596, 22.012], [0.692, 9.034, 12.4], [0.233, 2.597, 11.208], [5.241, 0.285, 15.878], [5.463, 1.994, 12.596], [3.272, 1.815, 16.664], [6.454, 3.65, 14.585], [8.691, 1.391, 12.178], [3.604, 8.235, 17.778], [3.152, 3.219, 10.835], [0.56, 4.087, 13.056], [5.246, 5.323, 14.357], [2.292, 6.613, 12.226], [6.025, 4.559, 18.73], [4.511, 2.417, 14.36], [4.914, 6.812, 17.001]]}, "run_times": ["melt and quench of 2 cells with the learned potential PET-MAD, 64 runs (159 atoms): 2,558 to 6,768 s each on 4 vCPUs (AMD EPYC, Intel Xeon).", "r²SCAN relaxation, 128 runs (159 atoms): 116 to 1,027 s each on 16 vCPUs (AMD EPYC, Intel Xeon).", "HSE06 single point, 4 runs (159 atoms): 545 to 753 s each on 16 vCPUs (Intel Xeon)."]}